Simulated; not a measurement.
{"formula": "Pd12Cu6Ge", "space_group": "R-3", "property": "orbital make-up of the electronic states", "method": {"name": "r²SCAN, with Löwdin's projections of the states", "program": "our DFT code", "known_error": "In our tests on 61 crystals, our DFT code and VASP agreed within 0.05 eV on a centre and 1 point on a share nine times in ten, but another choice of orbitals often changes a share by 10 to 60% of itself, and typically moves a centre by 0.1 eV, or by 0.3 for an early metal's d and 0.7 for a metal's p."}, "notes": ["Our DFT code projects the states on free atoms' orbitals, made orthogonal by Löwdin's method, and our own script averages over energy, so counts and shares are approximate.", "A shell's centre is the mean energy of the middle 80% of its filled states, over all its element's atoms, and its marks are the means around their 10% and 90% points. Its count includes its share of the bonds, so a formally empty shell has one too.", "Energies are from the Fermi level, and states are counted down to −12 eV, or −17 for Ge 4s and Ge 4p. A shell may have gaps between its marks, so its centre is a mean and needn't be a level. Weight in a distant band can pull a mark far out, and the centre too.", "Densities of states are of both spins, and are converged to about 5%, except beside narrow peaks and in dips. Those at the Fermi level are averaged over about 0.1 eV, so beside a steep edge they take in its tail.", "The rest of the states lies in shells that aren't named, such as most elements' outer s, or in no orbital, as between the atoms. Most metals' empty p shells aren't projected on, so their neighbours' counts and shares take in part of that weight."], "values": {"filled_shells": {"Pd 4d": {"electrons_per_atom": 9.4, "centre_eV": -2.7, "lower_mark_eV": -4.8, "upper_mark_eV": -0.6}, "Cu 3d": {"electrons_per_atom": 9.8, "centre_eV": -2.16, "lower_mark_eV": -3.8, "upper_mark_eV": -0.9}, "Ge 4s": {"electrons_per_atom": 1.4, "centre_eV": -9.28, "lower_mark_eV": -10.1, "upper_mark_eV": -2.4}, "Ge 4p": {"electrons_per_atom": 2.6, "centre_eV": -4.41, "lower_mark_eV": -5.9, "upper_mark_eV": -1.4}}, "states_at_the_fermi_level_per_eV_per_atom": 0.62, "mean_states_per_eV_per_atom_in_ranges_from_the_fermi_level": {"−1.5 to 0 eV": 1.69, "−0.3 to 0 eV": 0.83, "0 to 0.3 eV": 0.47, "0 to 1.5 eV": 0.32}, "shares_at_the_fermi_level_percent": {"Pd 4d": 75, "Cu 3d": 9, "Ge 4p": 3, "Ge 4s": 1, "the rest": 13}, "states_at_the_fermi_level_per_eV_per_atom_of_its_element": {"Pd 4d": 0.74, "Cu 3d": 0.17, "Ge 4s": 0.1, "Ge 4p": 0.35}}, "structure": {"cell": {"a": 11.736, "c": 6.639}, "sites": [["Pd", "18f", 0.015, 0.1416, 0.666], ["Pd", "18f", 0.0683, 0.5606, 0.6708], ["Cu", "18f", 0.0347, 0.2813, 0.3324], ["Ge", "3a", 0, 0, 0]], "relaxed_in": "r²SCAN", "starting_structure": "a calculated one from the Alexandria database"}, "ground_state": {"method": "r²SCAN", "program": "our DFT code", "energy_above_hull_meV_per_atom": 44, "magnetic_order": "none"}, "notes_on_the_results": {"notes": ["Within 1.5 eV of the Fermi level the density of states, per eV and atom and averaged over about 0.1 eV, is highest (2.23) at −0.90 eV. Within 1.5 eV of the Fermi level it is lowest (0.24) at +0.90 eV."]}, "run_times": {"this_property": ["Our DFT code, r²SCAN single point with density of states (19 atoms, 7×7×7 k-mesh, 12×12×12 k-mesh for the density of states): 2.3 min on 16 vCPUs (Intel Xeon)."]}}